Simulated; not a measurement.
{"formula": "MnCrF5", "space_group": "C2/c", "property": "Raman spectrum", "method": {"name": "harmonic modes at Γ, from force constants by displacements in r²SCAN+U, and Raman tensors by perturbation theory in PBEsol, with Placzek's formula for a powder's areas at 532 nm and 300 K, off resonance", "program": "The DFT code, with our own scripts for the modes, their symmetries and their areas", "known_error": "In our tests on 11 magnets with a gap, ten of them with a U, half of 62 measured Raman lines were met within 1.2%, and nine in ten within 3.8%."}, "notes": ["Strongest means of largest area. Widths aren't calculated, and a narrow line may stand taller.", "At third order the DFT code takes a magnet only in a GGA without a U, whose gap is usually far too narrow, and the response may then be several times too large. So the lines' areas, the permittivity and any longitudinal frequency are unsettled, and nothing that rests on them counts as a value.", "Only a few kinds of bond are examined in naming a mode's motion, so it may also stretch others.", "Scattering by magnons is left out.", "The remaining notes are on the crystal's structure and ground state.", "In our tests on five chlorides and bromides, the gap in r²SCAN with a U was up to 1.5 eV too narrow. We have tested no fluoride, whose gap may be several eV too narrow.", "r²SCAN+U can choose the wrong magnetic order, or give one to a crystal that really has none."], "caution": "Some of these results are doubtful; see the notes after them.", "structure": {"cell": {"a": 8.627, "b": 6.291, "c": 7.382, "beta": 115.37}, "sites": [["Mn", "4e", 0, 0.4632, 0.25], ["Cr", "4a", 0, 0, 0], ["F", "4e", 0, 0.0905, 0.25], ["F", "8f", 0.0193, 0.2989, 0.9673], ["F", "8f", 0.2406, 0.0339, 0.628]], "relaxed_in": "r²SCAN+U (U = 1.7 eV on Mn and 1 eV on Cr)", "starting_structure": "a measured one from the Crystallography Open Database"}, "values": {"lines_allowed_by_symmetry": 18, "strongest_line_cm-1": null, "strongest_line_percent_of_area": null, "strongest_line_efficiency_1e-9_per_cm_per_sr": null, "total_efficiency_1e-9_per_cm_per_sr": null, "lines": [{"frequency_cm-1": 42, "symmetry": "Bg", "area_percent_of_strongest": null, "kinetic_energy_and_motion": "F 99%"}, {"frequency_cm-1": 56, "symmetry": "Bg", "area_percent_of_strongest": null, "kinetic_energy_and_motion": "F 99%"}, {"frequency_cm-1": 85, "symmetry": "Ag", "area_percent_of_strongest": null, "kinetic_energy_and_motion": "F 100%"}, {"frequency_cm-1": 151, "symmetry": "Ag", "area_percent_of_strongest": null, "kinetic_energy_and_motion": "Mn 84%, F 16%"}, {"frequency_cm-1": 155, "symmetry": "Ag", "area_percent_of_strongest": null, "kinetic_energy_and_motion": "F 99%"}, {"frequency_cm-1": 158, "symmetry": "Bg", "area_percent_of_strongest": null, "kinetic_energy_and_motion": "F 51%, Mn 49%"}, {"frequency_cm-1": 179, "symmetry": "Ag", "area_percent_of_strongest": null, "kinetic_energy_and_motion": "F 87%"}, {"frequency_cm-1": 232, "symmetry": "Bg", "area_percent_of_strongest": null, "kinetic_energy_and_motion": "Mn 79%, F 21%"}, {"frequency_cm-1": 233, "symmetry": "Bg", "area_percent_of_strongest": null, "kinetic_energy_and_motion": "F 79%, Mn 21%"}, {"frequency_cm-1": 235, "symmetry": "Ag", "area_percent_of_strongest": null, "kinetic_energy_and_motion": "F 99%"}, {"frequency_cm-1": 257, "symmetry": "Bg", "area_percent_of_strongest": null, "kinetic_energy_and_motion": "F 65%, Mn 35%"}, {"frequency_cm-1": 265, "symmetry": "Bg", "area_percent_of_strongest": null, "kinetic_energy_and_motion": "F 92%"}, {"frequency_cm-1": 311, "symmetry": "Ag", "area_percent_of_strongest": null, "kinetic_energy_and_motion": "F 100%"}, {"frequency_cm-1": 481, "symmetry": "Ag", "area_percent_of_strongest": null, "kinetic_energy_and_motion": "F 100%; stretches Cr–F"}, {"frequency_cm-1": 491, "symmetry": "Bg", "area_percent_of_strongest": null, "kinetic_energy_and_motion": "F 100%; stretches Cr–F"}, {"frequency_cm-1": 534, "symmetry": "Bg", "area_percent_of_strongest": null, "kinetic_energy_and_motion": "F 96%; stretches Cr–F"}, {"frequency_cm-1": 580, "symmetry": "Ag", "area_percent_of_strongest": null, "kinetic_energy_and_motion": "F 100%; stretches Cr–F"}, {"frequency_cm-1": 625, "symmetry": "Bg", "area_percent_of_strongest": null, "kinetic_energy_and_motion": "F 98%; stretches Cr–F"}], "optical_modes_by_where_symmetry_allows_them": {"Raman": "8Ag + 10Bg", "infrared": "10Au + 11Bu"}, "mean_electronic_permittivity_in_PBEsol": null}, "ground_state": {"method": "r²SCAN+U", "program": "dft", "energy_above_hull_meV_per_atom": 15, "magnetic_order": "ferromagnetic", "kind_of_order_is_decided_in_this_method": false}, "notes_on_the_results": {"notes": ["Its lines under 50 cm⁻¹ aren't counted among the strongest, in the shares or in the efficiencies. They lie close to the laser's own line, and their areas go nearly as the inverse square of an unsure frequency. As calculated, and in percent of the strongest line above 50 cm⁻¹, the area is under 1 at 42 cm⁻¹.", "By the unsettled areas, the line of largest area above 50 cm⁻¹, at 580 cm⁻¹ and of symmetry Ag, has an efficiency of 11578 × 10⁻⁹ per cm and steradian, and 83% of the area of all the lines above 50 cm⁻¹. Together, they have 13984 × 10⁻⁹ per cm and steradian.", "In the vibration at 580 cm⁻¹, with the largest move of an atom taken as 0.1 Å, the first-order changes of length include 0.00 to +0.10 Å for Cr–F (1.89 to 1.93 Å long, and changing most at 1.89) and −0.10 to −0.01 Å for Mn–F (2.02 to 2.40 Å long, and changing most at 2.02).", "For the three strongest lines above 50 cm⁻¹ by the unsettled areas, the sites with at least 15% of the kinetic energy are: F3 (64%) and F2 (36%) in the Ag line at 580 cm⁻¹; F2 (64%) and F3 (35%) in the Ag line at 481 cm⁻¹; F2 (44%) and F1 (31%) in the Ag line at 179 cm⁻¹. An element's sites are numbered in the structure's order.", "With a least direct gap of only 1.08 eV in PBEsol, the Raman strengths are rough, and in our test a gap of 1.2 eV gave ZnO the wrong strongest line. They grow fast as a gap narrows, so any error in the gap shows in them, and a laser of 2.33 eV that is near the real gap, or above it, gives other strengths, by resonance.", "In its harmonic spectrum, by frozen waves, a mode at Γ or on the zone's boundary is too soft, beside the calculation's noise, to be sure of its frequency or that it's real.", "The remaining notes are on the crystal's structure and ground state.", "The magnetic order is undecided, since the lowest states are too close to rank with confidence.", "The gap depends on the order: in r²SCAN+U and on the same k-points, another state, with opposed spins and no net moment, has a gap that is 0.49 eV wider."]}, "run_times": {"this_property": ["r²SCAN+U finite-difference Γ-point phonons with their ground state (14 atoms, 100 k-points, spin-polarised): 7.0 min on 16 vCPUs (AMD EPYC).", "PBEsol single point (14 atoms, 63 k-points, spin-polarised): 15 s on 4 vCPUs (AMD EPYC).", "PBEsol single point (14 atoms, 245 k-points, spin-polarised): 14 s on 16 vCPUs (AMD EPYC).", "PBEsol DFPT Raman tensors and χ⁽²⁾ with their ground state (14 atoms, 75 k-points, 144-point k-mesh for the field's response in a reduced basis, spin-polarised): 21 min on 16 vCPUs (AMD EPYC).", "PBEsol single point with band energies, 2 runs (14 atoms, 245 k-points, spin-polarised): 16 s (bands at 68 k-points) and 21 s (bands at 123 k-points) on 16 vCPUs (AMD EPYC).", "Together these used 7.8 vCPU-hours."]}}